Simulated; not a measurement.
{"formula": "CaZnIn4", "space_group": "Cmcm", "property": "optical response and colour of a metal", "method": {"name": "r²SCAN", "program": "dft", "known_error": "In our tests on 21 metals, its reflectance near 633 nm missed the measured one by 4 percentage points in the median, but by 19 to 28 in copper, TiN and AuAl₂, and in an earlier test by 38 in VN."}, "notes": ["The spectrum is that of independent particles, without local fields or spin–orbit coupling. The free electrons' damping isn't calculated, but taken as 0.1 eV. The transitions between bands are smeared by 0.1 eV, and their lifetimes, which would smooth peaks and dips, are left out.", "A reflectance is a flat surface's at normal incidence, and the colour is that of its mirror reflection in daylight. They and ε are means over polarisations. The film is free-standing and has that mean ε, and the sunlight is AM1.5G. The sphere is far smaller than the wavelength, and a value for a range is a mean over photon energy.", "The lowest plasmon is taken as the first energy at which ε₁ rises through zero with an ε₂ under 2, or under 5 if that zero is sharp. The strongest peak of energy loss can lie far higher. Over 8 eV ε₁ often grazes zero, so the plasmon can be many eV wide, and another zero could have counted. Its energy hasn't been tested against measurement."], "values": {"unscreened_plasma_energy_of_free_electrons_eV": 5.3, "least_unscreened_plasma_energy_over_polarisations_eV": 5.07, "polarisation_of_plasmon_and_onset": "along a", "lowest_plasmon_eV": 11.33, "interband_onset_eV": null, "reflectance_percent": {"450 nm": 74, "550 nm": 74, "633 nm": 76, "650 nm": 76}, "permittivity_at_633_nm": {"ε1": -22, "ε2": 26}, "interband_ε2": {"0.5 eV": 152, "0.75 eV": 84, "1 eV": 52, "1.25 eV": 40, "1.5 eV": 37, "2 eV": 25, "3 eV": 11, "5 eV": 2.7}, "plasmonic_quality_−ε1/ε2_at_633_nm": 0.83, "colour_CIELAB": {"L*": 89, "a*": 1, "b*": 0, "C*": 1}, "sunlight_absorbed_by_an_opaque_piece_percent": 23, "daylight_through_a_10_nm_film_percent": 15, "width_of_hyperbolic_range_eV": 0.0, "absorption_of_a_small_sphere_in_water_um2_per_um3": {"400 to 700 nm": 9.2, "700 to 1350 nm": 2.8}, "mean_interband_ε2_from_800_to_2500_nm": 65}, "structure": {"cell": {"a": 4.504, "b": 17.518, "c": 7.465}, "sites": [["Ca", "4c", 0, 0.3802, 0.25], ["Zn", "4c", 0, 0.7295, 0.25], ["In", "4a", 0, 0, 0], ["In", "4c", 0, 0.5675, 0.25], ["In", "8f", 0, 0.1787, 0.0476]], "relaxed_in": "r²SCAN", "starting_structure": "a calculated one from the Alexandria database"}, "ground_state": {"method": "r²SCAN", "program": "dft", "energy_above_hull_meV_per_atom": 50, "magnetic_order": "none"}, "notes_on_the_results": {"notes": ["The free electrons' plasma energy is 5.30 eV (5.7 along a, 5.1 along b and 5.1 along c). The plasmon is given for light polarised along a, where the crystal conducts best. With the transitions between bands, the lowest plasmon lies at 11.33 eV, where that polarisation's ε₁ rises through zero and ε₂, with the free electrons' part, is 0.24.", "For light polarised along a, the ε₂ of the transitions between bands is already over 1 at 0.3 eV, the lowest energy that is looked at, so no onset is given. A clear window, in which it stays under 1 just above the plasmon, is looked for only where the plasmon lies under 5 eV.", "At 633 nm, depending on the polarisation, it reflects 77% along a, 78% along b and 72% along c, a contrast of 7 points by the unrounded values.", "The absorption of a small sphere of it in water has no strong, clear peak between 0.5 and 5 eV, but rises to 118 μm² per μm³ by 5 eV. The sphere's plasmon needs ε₁ near −3.5 and a small ε₂.", "The remaining notes are on the crystal's structure and ground state.", "The crystal's relaxation began in space group C2/m with 12 atoms in the primitive cell, and ended within 0.03 Å of the higher symmetry of space group Cmcm."]}, "run_times": {"this_property": ["r²SCAN single point with independent-particle optics (12 atoms, 240 k-points, 120-point k-mesh for the optics, 168 bands, k·p interpolation between the k-points): 73 s on 16 vCPUs (AMD EPYC)."]}}